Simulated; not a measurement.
{"formula": "Sr6Bi2NSe", "space_group": "P2_1/c", "property": "orbital make-up of the electronic states", "method": {"name": "r²SCAN+rVV10, with Löwdin's projections of the states", "program": "our DFT code", "known_error": "In our tests on 61 crystals, our DFT code and VASP agreed within 0.05 eV on a centre and 1 point on a share nine times in ten, but another choice of orbitals often changes a share by 10 to 60% of itself, and typically moves a centre by 0.1 eV, or by 0.3 for an early metal's d and 0.7 for a metal's p."}, "notes": ["Our DFT code projects the states on free atoms' orbitals, made orthogonal by Löwdin's method, and our own script averages over energy, so counts and shares are approximate.", "A shell's centre is the mean energy of the middle 80% of its filled states, over all its element's atoms, and its marks are the means around their 10% and 90% points. Its count includes its share of the bonds, so a formally empty shell has one too.", "What a shell has below the lowest energy that is counted, as in the 2s bands of N, O and F, is left out, so its count can be short.", "Energies are from the Fermi level, and states are counted down to −12 eV, or −17 for Bi 6s. A shell may have gaps between its marks, so its centre is a mean and needn't be a level. Weight in a distant band can pull a mark far out, and the centre too.", "Densities of states are of both spins, and are converged to about 5%, except beside narrow peaks and in dips. Those at the Fermi level are averaged over about 0.1 eV, so beside a steep edge they take in its tail.", "The rest of the states lies in shells that aren't named, such as most elements' outer s, or in no orbital, as between the atoms. Most metals' empty p shells aren't projected on, so their neighbours' counts and shares take in part of that weight.", "The empty d shell of Sr is projected on for the shares, and not for the counts.", "The d shell of Sr is wide enough to take in part of the neighbours' states, so its weight at the Fermi level can be too high.", "These states are calculated without spin–orbit coupling, which would split Bi 6p and Se 4p."], "structure": {"cell": {"a": 7.621, "b": 7.923, "c": 13.335, "beta": 124.75}, "sites": [["Sr", "4e", 0.1469, 0.2241, 0.462], ["Sr", "4e", 0.2408, 0.6864, 0.4627], ["Sr", "4e", 0.302, 0.0178, 0.231], ["Bi", "4e", 0.2327, 0.051, 0.7492], ["N", "2a", 0, 0, 0], ["Se", "2d", 0.5, 0, 0.5]], "relaxed_in": "r²SCAN+rVV10", "starting_structure": "a calculated one from the Alexandria database"}, "values": {"filled_shells": {"Bi 6s": {"electrons_per_atom": 1.8, "centre_eV": -11.38, "lower_mark_eV": -11.5, "upper_mark_eV": -11.1}, "Bi 6p": {"electrons_per_atom": 4.8, "centre_eV": -2.82, "lower_mark_eV": -3.6, "upper_mark_eV": -2.4}, "N 2p": {"electrons_per_atom": 4.9, "centre_eV": -2.98, "lower_mark_eV": -3.6, "upper_mark_eV": -2.6}, "Se 4p": {"electrons_per_atom": 5.4, "centre_eV": -4.67, "lower_mark_eV": -4.9, "upper_mark_eV": -3.2}}, "states_at_the_fermi_level_per_eV_per_atom": 0.48, "mean_states_per_eV_per_atom_in_ranges_from_the_fermi_level": {"−1.5 to 0 eV": 0.067, "−0.3 to 0 eV": 0.28, "0 to 0.3 eV": 0.91, "0 to 1.5 eV": 0.94}, "shares_at_the_fermi_level_percent": {"Sr 4d": 73, "Bi 6p": 3, "Bi 6s": 3, "N 2p": 1, "Se 4p": 1, "the rest": 20}, "states_at_the_fermi_level_per_eV_per_atom_of_its_element": {"Sr 4d": 0.58, "Bi 6s": 0.07, "Bi 6p": 0.075, "N 2p": 0.027, "Se 4p": 0.025}}, "ground_state": {"method": "r²SCAN+rVV10", "program": "our DFT code", "energy_above_hull_meV_per_atom": 110, "magnetic_order": "none"}, "notes_on_the_results": {"notes": ["Within 1.5 eV of the Fermi level the density of states, per eV and atom and averaged over about 0.1 eV, is highest (1.18) at +0.35 eV. Unaveraged, it is under 0.002, as in a gap or a very light band, from about −2.08 to −0.83 eV."]}, "run_times": {"this_property": ["Our DFT code, r²SCAN+rVV10 single point with density of states, 2 runs (20 atoms, 100 k-points, 486-point k-mesh for the density of states): 2.4 to 3.4 min each on 16 vCPUs (Intel Xeon).", "Of these, the runs added for the analysis of the shells (methods run: r²SCAN+rVV10) used 54 vCPU-minutes.", "Of these, the runs added for the analysis of the Fermi level (methods run: r²SCAN+rVV10) used 38 vCPU-minutes.", "A calculation may also rest on runs that weren't added for it."]}}